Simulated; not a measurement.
{"formula": "Y4Pt3Au", "space_group": "Pmm2", "property": "relaxed structure and formation energy", "method": {"name": "r²SCAN", "program": "our DFT code", "known_error": "On alloys and other crystals with few anions or none in our tests, it missed measured formation enthalpies by 0.05 eV per atom and volumes by 1.5% on average. Its competing phases and elements may have used any of our builds. Put on one zero, their energies agreed within 0.13 meV per atom in nine of ten, but about one magnetic run in fifty ended in another state."}, "notes": ["A learned potential took the relaxation's first steps, and DFT finished it. No distortion of lower symmetry was looked for, except any that an order of spins or orbitals brings, so the crystal may be unstable against one.", "The values with spin–orbit coupling rest on a further run, with no atom moved. All the others leave it out. In our tests on six compounds, our DFT code and VASP differed by 0.01 eV per atom on average in the coupling's effect on the formation energy.", "The hull is built from a list of measured and predicted phases of these elements, in the same method. Most of those were relaxed by a learned potential and then loosely by DFT, which in a few left the potential's cell as it was.", "In our tests the cohesive energies of 22 transition metals missed by 0.4 eV per atom on average, and a compound carries its elements' errors in proportion.", "The states at the Fermi level are averaged over about 0.1 eV.", "A label such as Y1 counts that element's sites, in the structure's order.", "The formation energy is relative to hcp Y (ferromagnetic in r²SCAN, unlike the real metal; the moments lower that metal by about 40 meV per Y atom), fcc Pt and fcc Au.", "Our list of phases has no other structure of this formula, so none was compared."], "structure": {"cell": {"a": 3.771, "b": 4.511, "c": 10.599}, "sites": [["Y", "1a", 0, 0, 0], ["Y", "1b", 0, 0.5, 0.2836], ["Y", "1c", 0.5, 0, 0.502], ["Y", "1d", 0.5, 0.5, 0.7706], ["Pt", "1a", 0, 0, 0.7278], ["Pt", "1b", 0, 0.5, 0.5529], ["Pt", "1c", 0.5, 0, 0.2261], ["Au", "1d", 0.5, 0.5, 0.0531]], "relaxed_in": "r²SCAN", "before_relaxation": {"source": "a calculated one from the Alexandria database", "space_group": "Pmm2", "cell": {"a": 3.771, "b": 4.567, "c": 10.639}, "sites": [["Y", "1a", 0, 0, 0], ["Y", "1b", 0, 0.5, 0.2847], ["Y", "1c", 0.5, 0, 0.5026], ["Y", "1d", 0.5, 0.5, 0.7712], ["Pt", "1a", 0, 0, 0.7286], ["Pt", "1b", 0, 0.5, 0.5534], ["Pt", "1c", 0.5, 0, 0.2268], ["Au", "1d", 0.5, 0.5, 0.0539]]}}, "values": {"formation_energy_eV_per_atom": -1.248, "energy_above_hull_meV_per_atom": 7, "cohesive_energy_eV_per_atom": 5.87, "band_gap_eV": 0.0, "states_at_fermi_level_per_eV_per_atom": 0.65, "unenhanced_sommerfeld_coefficient_mJ_per_K2_per_mol_of_atoms": 1.54, "density_g_per_cm3": 10.48, "volume_Å3_per_atom": 22.54, "magnetic_order": "none", "formation_energy_with_spin_orbit_eV_per_atom": -1.236, "band_gap_with_spin_orbit_eV": 0.0, "states_at_fermi_level_with_spin_orbit_per_eV_per_atom": 0.64, "dimensions_of_bonding": 3, "is_polar": true, "nearest_neighbours_Å": {"Y–Pt": 2.85, "Pt–Au": 2.91}, "neighbours": {"Y1": "3 Pt (1 at 2.88 and 2 at 3.05 Å) and 4 Au at 2.99 Å", "Y2": "5 Pt (1 at 2.85 and 4 at 3.00 Å) and 2 Au at 3.09 Å", "Y3": "7 Pt (1 at 2.92, 4 at 2.99 and 2 at 3.05 Å) and 2 Y at 3.63 Å", "Y4": "6 Pt (4 at 2.97 and 2 at 2.98 Å), 1 Au at 2.99 Å and 2 Y at 3.63 Å", "Pt1 and Pt2": "7 Y at 2.85 to 3.05 Å and 2 Pt at 2.92 Å", "Pt3": "2 Au at 2.91 Å and 7 Y (1 at 2.92, 4 at 3.00 and 2 at 3.05 Å)", "Au": "2 Pt at 2.91 Å and 7 Y (5 at 2.99 and 2 at 3.09 Å)"}, "shortest_distances_of_other_pairs_Å": {"Au–Au": 3.77}, "lowest_mixture_of_other_formulas": [{"formula": "YPt", "space_group": "Pnma", "share_of_atoms": 0.5, "formation_energy_eV_per_atom": -1.351, "structure_is_from": "the Materials Project"}, {"formula": "Y2PtAu", "space_group": "P2_1/m", "share_of_atoms": 0.5, "formation_energy_eV_per_atom": -1.16, "structure_is_from": "Alexandria"}], "energy_above_that_mixture_meV_per_atom": 7}, "notes_on_the_results": {"notes": ["The relaxed crystal is itself among the listed phases, one from Alexandria.", "No lower state came from starting with parallel or opposed spins."]}, "run_times": {"relaxation_and_ground_state": ["The learned potential PET-MAD, first guess at the structure, which DFT may not use (8 atoms): 13 s on 4 vCPUs (AMD EPYC).", "Our DFT code, r²SCAN single point, 13 runs (8 atoms): from 19 s (192 k-points, light settings) to 45 s (480 k-points) on 4 vCPUs, summing to 6.2 min.", "Our DFT code, r²SCAN relaxation, 2 runs (8 atoms): 15 s (210 k-points, 6 steps) and 30 s (480 k-points, 5 steps) on 16 vCPUs (AMD EPYC).", "Our DFT code, r²SCAN single point with band energies (8 atoms, 252 k-points, bands at 237 k-points): 13 s on 16 vCPUs (AMD EPYC).", "Our DFT code, r²SCAN single point with density of states (8 atoms, 120 k-points, 960-point k-mesh for the density of states): 13 s on 16 vCPUs (AMD EPYC).", "Our DFT code, r²SCAN+SOC single point with density of states (8 atoms, 120 k-points, 960-point k-mesh for the density of states): 39 s on 16 vCPUs (AMD EPYC).", "Together these used 55 vCPU-minutes."]}}